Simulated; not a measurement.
{"what": "the Si 2p and N 1s XPS lines at a defect", "defect": "a vacancy of N", "place": "3.7 Å into the amorphous Si₃N₄ from interface 1, the Ga face, (0001), of GaN under Si₃N₄", "stack": "Si₃N₄ on the polar faces of GaN", "series": ["XPS lines: the N vacancy in a stack of Si₃N₄ on the polar faces of GaN, by its depth at interface 1, the Ga face, (0001), of GaN under Si₃N₄"], "model": "The clean cell has 292 atoms and is 11.5 × 11.5 Å in the plane. It repeats 12 Å of GaN and 11 Å of amorphous Si₃N₄, with no vacuum. In the plane the GaN has r²SCAN's lattice constant (a = 3.184 Å). The film is one small network of about 3.0 g/cm³, which stands in for the glass. 10% of its atoms are H, which its band edges and permittivity leave out. Interface 1 has 13 Ga–N bonds to the film. Interface 2 has seven N–Si bonds to the film, with three threefold N atoms left unbonded to it. Both faces' bonding was chosen by counting electrons, to fill every bond and to offset the crystal's polarisation. In r²SCAN the highest filled level, which lies mostly on N in the film, is 0.4 eV over the channel's valence edge. The cell has one twofold N atom, five fourfold N atoms and one fivefold Si atom. The cell is one of 48 networks that were annealed by switching bonds under a model of springs, with 21 H atoms on chosen sorts of site. The learned potential PET-MAD relaxed the lowest, and r²SCAN chose among eight for a low energy, a clean gap, a small field in the channel and a usual density. The cell was aged until 47 anneals and pushes with PET-MAD proposed nothing that r²SCAN put 0.01 eV lower. r²SCAN then relaxed its atoms and its period. A real interface has many local structures, and this is only one.", "method": "XPS binding energies by ΔSCF in VASP 6.6.1, with plane waves to 420 eV and PAW potentials, in the screened hybrid HSE06, the meta-GGA r²SCAN and the GGA PBEsol, each self-consistent. A binding energy is the total energy with one core electron taken from one atom, less the ground state's, with the atoms held. The valence electrons relax about the hole. The hole is spherical and has no spin, and the other core electrons are frozen, so there are no multiplets, spin–orbit splittings, satellites or widths. The structures were relaxed beforehand in our DFT code's HSE06. The runs have the one k-point (¼, ¼, ¼). The electron leaves the cell, and the hole's periodic images are removed by this study's own solution of Komsa and Pasquarello's model, with the layers' calculated optical permittivities. That leaves a lone hole at its nearest interface, with the thick layer on each side going on for ever, and with any layer of under 8.5 Å between them as it is. No layer has free carriers. The defect has the lowest form that a search found near its site, from starts that were built by rule or proposed by learned potentials. It's named as it was built, and its bonds show what it became. Only a few of the added and near atoms have a hole. Most near ones were picked for a bond to an added atom or for the largest change of their potential in our DFT code, so they aren't typical. Each charge has the spin that a search for lower electronic states found in our DFT code, and keeps it with the hole. Of the charges that stayed at the defect, those given are up to three that HSE06 has lowest as the Fermi level crosses the gap of GaN, with the one at its top, and the neutral one of a bare O vacancy. None under −4 was tried, and those over +4 only for some impurities and added protons. The defect's own images are removed by that model too, with static permittivities, and its cell is lined up with the clean stack at the far atoms. The PAW files are Ga_d, H, N and Si_GW. VASP's warning from BRMIX comes once, as a charged cell's run starts from neutral atoms' densities, and is harmless there. Where mixing didn't settle, a run went on by direct minimisation, and any error from FEXCP is that first try's.", "known_errors": "Against measurements, this study's HSE06 values (r²SCAN's at metals) were off on average by 0.32 eV (28.4%) in 55 shifts of atoms at interfaces or defects (with the right sign in 50 of the 51 of 0.3 eV or more), 0.33 eV (12.1%) in 16 shifts between layers (with the right sign in 16 of the 16 of 0.3 eV or more) and 0.42 eV (42% of a typical shift of 1 eV) in 38 lines counted from another element's or from a metal's Fermi level. Our marks are 25% with nine right signs in ten for each of the first two groups, and 0.5 eV for the third. By those, the first misses. Without GeO₂'s values, whose miss led us to change Ge's PAW file, the first group was 0.29 eV (26.6%) off, and the first misses. 49 more measured values have no calculated one. A measured peak's assignment to a bonding is itself often inferred, and some were measured on another shell, as Ga's and Ge's 3d. Of the shifts in the first two groups, Si's 36 were 0.20 eV (10.8%) off. As a test of the frozen core, HSE06's shifts between gas molecules were set against all-electron ΔSCF in PySCF: Si 2p was, on average over 5 shifts, 0.26 eV (12%) too large; N 1s was, on average over 5 shifts, 0.07 eV (2%) off. In r²SCAN, a cell of twice the area moved six shifts in three clean stacks by up to 0.04 eV (4% of a shift of 1 eV), and a 4 × 4 mesh of k-points by up to 0.01. A shift between two layers includes this model's interface dipole. Its error can only be judged from the band offsets, which have the functional's own error too. In our DFT code's HSE06 its barrier for holes from amorphous Si₃N₄ into GaN, at its (0001) face, is 0.10 eV (23%) over the median of 4 laboratories' measurements, which span 1.6 eV. In our DFT code's HSE06 its barrier for holes from GaN into amorphous Si₃N₄, at its (000-1) face, is 0.51 eV (11% of the latter layer's calculated gap) under the median of 2 laboratories' measurements. Over this study's defects the size checks average 0.02, 0.03 and 0.07 eV at charges 0, ±1 and ±2 (about 9, 3 and 6% of the initial-state changes), though far-reaching forms have none. At ±3 and ±4, where few have one, the correction for the defect's images averages 0.4 eV (25%). No higher charge has one, so those are the least sure. ", "notes": ["With the defect in charge +3, the stack's own bond N153–H154 has broken; 8 bonds beyond the defect's own atoms have formed or broken, so the changes include a rearrangement of the stack.", "With the defect in charge +1, 6 bonds beyond the defect's own atoms have formed or broken, so the changes include a rearrangement of the stack.", "With the defect in charge −1, a neighbouring Si has moved into the vacant site; Si213 lies 1.8 Å from its own site in the clean stack; Si213 has moved onto the site of N269; 4 bonds beyond the defect's own atoms have formed or broken, so the changes include a rearrangement of the stack."], "conventions": "A shift is positive where the binding energy is higher, and counts from a layer's mean line in the clean stack: Si 2p from that of the amorphous Si₃N₄ and N 1s from that of the GaN. A mean line is that of the layer's regular inner atoms, with their mean initial state and the mean screening of up to three of them. A shift's initial-state part is that of the core's Kohn–Sham level in the ground state, and its final-state part is the rest, which comes from how the hole is screened. Each binding energy is calculated as a difference from the same line in a gas, and put on an absolute scale by the measured Si 2p at 107.3 eV in SiH₄ (as given in Ozaki, arXiv:1607.05544, 2016) and N 1s at 405.56 eV in NH₃ (as given in Huang, J. Chem. Theory Comput., 20, 7990, 2024). A shift uses no measured value. The valence edge of GaN is its bulk's, at the layer's middle in the clean stack, in each functional's own bands, and a crystal's includes spin–orbit coupling. Its distance from this cell's last filled level is our DFT code's, with r²SCAN's for PBEsol. A measurement from the Fermi level is higher by that level's height over the edge. An IAO charge is an atom's charge in our DFT code's intrinsic atomic orbitals, in HSE06, without the hole. Atoms keep their numbers in the clean stack. A depth counts from the plane that divides two layers, which an interface's own atoms can lie on either side of. Interface 1 is the Ga face, (0001), of GaN under Si₃N₄. Interface 2 is the N face, (000-1), of GaN under Si₃N₄. Added atoms follow the last. A change is an atom's binding energy with the defect, less its own in the clean stack. Places in Å count from the defect's centre, with z across the layers. A size check is what a cell of twice the area, relaxed again, would add to a line's initial-state part, going by the potential at that atom in our DFT code's HSE06. The values don't include it.", "mean_lines_of_the_clean_stack": [{"line": "N 1s", "layer": "GaN", "inner_atoms": 45, "of_which_a_hole_counts_in_the_mean": 1, "shift_eV": "the zero", "N 1s binding energy from the valence edge of GaN, eV": {"HSE06": 395.25, "r²SCAN": 395.7, "PBEsol": 396.15}, "standard_deviation_of_their_initial_state_shifts_in_PBEsol_eV": 0.08, "slope_of_the_layer's_initial_state_shifts_along_z_in_PBEsol_eV_per_nm": -0.04, "part of the line that is screening by the other layers, in the continuum model, eV": 0.02}, {"line": "Si 2p", "layer": "amorphous Si₃N₄", "inner_atoms": 28, "of_which_a_hole_counts_in_the_mean": 3, "shift_eV": "the zero", "Si 2p binding energy from the valence edge of GaN, eV": {"HSE06": 100.07, "r²SCAN": 100.55, "PBEsol": 100.65}, "standard_deviation_of_their_initial_state_shifts_in_PBEsol_eV": 0.45, "slope_of_the_layer's_initial_state_shifts_along_z_in_PBEsol_eV_per_nm": 0.22, "part of the line that is screening by the other layers, in the continuum model, eV": -0.03}, {"line": "N 1s", "layer": "amorphous Si₃N₄", "inner_atoms": 38, "of_which_a_hole_counts_in_the_mean": 3, "shift_eV": {"HSE06": 0.13, "r²SCAN": 0.16, "PBEsol": 0.1}, "N 1s binding energy from the valence edge of GaN, eV": {"HSE06": 395.39, "r²SCAN": 395.87, "PBEsol": 396.26}, "standard_deviation_of_their_initial_state_shifts_in_PBEsol_eV": 0.32, "slope_of_the_layer's_initial_state_shifts_along_z_in_PBEsol_eV_per_nm": 0.22, "part of the line that is screening by the other layers, in the continuum model, eV": -0.03}], "the_same_atoms_in_the_clean_stack": [{"atom": "Si213", "place": "4.4 Å into the amorphous Si₃N₄ from interface 1", "bonds_angstrom": {"N284": 1.673, "N269": 1.736, "N239": 1.747, "N267": 1.767}, "iao_charge": 1.44, "Si 2p shift, eV": {"HSE06": -0.27, "r²SCAN": -0.26, "PBEsol": -0.24}, "parts_of_PBEsol's_shift_eV": {"initial_state": -0.23, "final_state": -0.01}}, {"atom": "N245", "place": "5.3 Å into the amorphous Si₃N₄ from interface 2", "bonds_angstrom": {"Si233": 1.722, "Si206": 1.749, "Si224": 1.757}, "bond_angles_degrees": [101, 104, 146], "iao_charge": -1.13, "N 1s shift, eV": {"HSE06": 0.1, "r²SCAN": 0.14, "PBEsol": 0.07}, "parts_of_PBEsol's_shift_eV": {"initial_state": -0.74, "final_state": 0.81}}, {"atom": "N267", "place": "5.1 Å into the amorphous Si₃N₄ from interface 1", "bonds_angstrom": {"Si217": 1.755, "Si213": 1.767, "Si205": 1.784}, "bond_angles_degrees": [83, 121, 139], "iao_charge": -1.1, "N 1s shift, eV": {"HSE06": 0.12, "r²SCAN": 0.16, "PBEsol": 0.09}, "parts_of_PBEsol's_shift_eV": {"initial_state": -0.6, "final_state": 0.69}}], "with_the_defect": [{"charge": "+3", "net_spin_moment_mu_B": 0, "place": "3.7 Å into the amorphous Si₃N₄ from interface 1", "new_bonds_angstrom": {"H154–N267": 1.01, "H160–Si201": 1.55, "N177–Si217": 1.95, "Si205–N245": 1.94, "Si213–N247": 1.96, "Si217–N278": 1.73, "Si223–N250": 2.08}, "broken_bonds_angstrom": {"N153–H154": 3.11, "Si201–N278": 2.62, "Si217–N267": 4.24}, "atoms_with_a_hole": [{"atom": "Si213", "which": "2.4 Å from the defect's centre", "place": "4.9 Å into the amorphous Si₃N₄ from interface 1", "bonds_angstrom": {"N267": 1.679, "N284": 1.681, "N239": 1.717, "N247": 1.958}, "iao_charge": 1.51, "Si 2p shift, eV": {"HSE06": 1.15, "r²SCAN": 1.08, "PBEsol": 1.01}, "parts_of_PBEsol's_shift_eV": {"initial_state": 1.04, "final_state": -0.03}, "change_eV": {"HSE06": 1.42, "r²SCAN": 1.35, "PBEsol": 1.24}, "parts_of_PBEsol's_change_eV": {"initial_state": 1.27, "final_state": -0.03}, "size_check_eV": 0.04}, {"atom": "N245", "which": "3.2 Å from the defect's centre", "place": "5.5 Å into the amorphous Si₃N₄ from interface 2", "bonds_angstrom": {"Si233": 1.847, "Si206": 1.849, "Si205": 1.944, "Si224": 2.067}, "iao_charge": -1.01, "N 1s shift, eV": {"HSE06": 2.37, "r²SCAN": 2.33, "PBEsol": 2.14}, "parts_of_PBEsol's_shift_eV": {"initial_state": 1.78, "final_state": 0.36}, "change_eV": {"HSE06": 2.27, "r²SCAN": 2.19, "PBEsol": 2.07}, "parts_of_PBEsol's_change_eV": {"initial_state": 2.51, "final_state": -0.44}, "size_check_eV": 0.03}, {"atom": "N267", "which": "1.5 Å from the defect's centre", "place": "4.8 Å into the amorphous Si₃N₄ from interface 1", "bonds_angstrom": {"H154": 1.013, "Si213": 1.679, "Si205": 1.721}, "bond_angles_degrees": [112, 114, 134], "iao_charge": -1.01, "N 1s shift, eV": {"HSE06": 1.83, "r²SCAN": 1.86, "PBEsol": 1.61}, "parts_of_PBEsol's_shift_eV": {"initial_state": 0.51, "final_state": 1.1}, "change_eV": {"HSE06": 1.71, "r²SCAN": 1.7, "PBEsol": 1.52}, "parts_of_PBEsol's_change_eV": {"initial_state": 1.11, "final_state": 0.41}, "size_check_eV": 0.02}], "near_atoms_angstrom": {"N267": [0.59, 0.76, 1.1], "H154": [0.58, 1.48, 0.39], "Si205": [-0.98, 0.54, 1.78], "Si213": [2.03, -0.08, 1.23], "N285": [-1.8, 1.5, 0.66], "Si218": [-0.53, 0.44, -2.42], "N286": [-0.7, -2.66, 0.2], "N284": [2.75, -0.23, -0.28], "N153": [1.12, 0.59, -2.54], "N239": [1.49, -1.5, 2.04], "Si234": [0.81, -2.69, 1.04], "N276": [-1.5, -0.91, -2.53], "N245": [-1.96, -1.07, 2.27], "Si200": [2.52, -0.35, -1.99], "Si229": [-2.0, 2.37, -0.91], "Si206": [-2.22, -2.26, 0.89], "N240": [-1.43, 1.86, -2.37]}, "PBEsol's initial-state changes of the near atoms' lines, with no hole, eV": {"N267 1s": 1.11, "Si205 2p": 1.05, "Si213 2p": 1.27, "N285 1s": 1.03, "Si218 2p": 0.56, "N286 1s": 1.26, "N284 1s": 0.58, "N153 1s": -0.43, "N239 1s": 0.96, "Si234 2p": 1.06, "N276 1s": 0.93, "N245 1s": 2.51, "Si200 2p": 0.45, "Si229 2p": 1.14, "Si206 2p": 1.16, "N240 1s": 0.77}}, {"charge": "+1", "net_spin_moment_mu_B": 0, "place": "3.7 Å into the amorphous Si₃N₄ from interface 1", "new_bonds_angstrom": {"N153–Si213": 1.74, "Si200–N243": 1.91, "Si205–N239": 1.75, "Si205–N271": 1.68, "Si213–Si234": 2.29, "Si218–N285": 1.78, "Si227–N283": 1.72}, "broken_bonds_angstrom": {"Ga144–N153": 3.05, "N153–Si200": 3.36, "Si205–N285": 3.92, "Si213–N239": 2.88, "Si227–N271": 3.36, "Si234–N283": 2.76}, "atoms_with_a_hole": [{"atom": "Si213", "which": "1.5 Å from the defect's centre", "place": "3.4 Å into the amorphous Si₃N₄ from interface 1", "bonds_angstrom": {"N153": 1.742, "N284": 1.753, "N267": 1.79, "Si234": 2.293}, "iao_charge": 1.09, "Si 2p shift, eV": {"HSE06": -0.59, "r²SCAN": -0.63, "PBEsol": -0.55}, "parts_of_PBEsol's_shift_eV": {"initial_state": -0.32, "final_state": -0.23}, "change_eV": {"HSE06": -0.32, "r²SCAN": -0.36, "PBEsol": -0.31}, "parts_of_PBEsol's_change_eV": {"initial_state": -0.1, "final_state": -0.21}, "size_check_eV": 0.04}, {"atom": "N245", "which": "3.6 Å from the defect's centre", "place": "5.3 Å into the amorphous Si₃N₄ from interface 2", "bonds_angstrom": {"Si233": 1.714, "Si206": 1.736, "Si224": 1.771}, "bond_angles_degrees": [101, 105, 143], "iao_charge": -1.12, "N 1s shift, eV": {"HSE06": 0.17, "r²SCAN": 0.21, "PBEsol": 0.13}, "parts_of_PBEsol's_shift_eV": {"initial_state": -0.73, "final_state": 0.86}, "change_eV": {"HSE06": 0.08, "r²SCAN": 0.07, "PBEsol": 0.06}, "parts_of_PBEsol's_change_eV": {"initial_state": 0.01, "final_state": 0.05}, "size_check_eV": -0.03}, {"atom": "N267", "which": "2.3 Å from the defect's centre", "place": "4.8 Å into the amorphous Si₃N₄ from interface 1", "bonds_angstrom": {"Si213": 1.79, "Si205": 1.795, "Si217": 1.818}, "bond_angles_degrees": [106, 111, 140], "iao_charge": -1.05, "N 1s shift, eV": {"HSE06": 0.7, "r²SCAN": 0.71, "PBEsol": 0.62}, "parts_of_PBEsol's_shift_eV": {"initial_state": 0.06, "final_state": 0.56}, "change_eV": {"HSE06": 0.58, "r²SCAN": 0.56, "PBEsol": 0.53}, "parts_of_PBEsol's_change_eV": {"initial_state": 0.66, "final_state": -0.13}, "size_check_eV": 0.0}], "near_atoms_angstrom": {"Si213": [1.51, 0.1, -0.27], "Si218": [-0.92, 0.72, -1.69], "N153": [0.83, 0.82, -1.71], "Si234": [0.73, -1.92, 0.49], "N285": [-1.58, 1.39, -0.18], "N267": [1.53, 1.23, 1.12], "Si205": [1.01, 0.27, 2.54], "H154": [1.11, 1.8, -1.79], "N239": [1.06, -1.43, 2.13], "N286": [-0.81, -2.68, 0.21], "N276": [-1.46, -0.76, -2.37], "N284": [3.14, -0.54, -0.37], "Si206": [-2.27, -2.32, 1.02], "N265": [-0.5, 0.57, 3.4], "N275": [-3.21, -1.34, -0.14], "N245": [-2.21, -1.37, 2.47], "Si197": [-2.94, 1.91, 0.81]}, "PBEsol's initial-state changes of the near atoms' lines, with no hole, eV": {"Si213 2p": -0.1, "Si218 2p": -0.22, "N153 1s": -0.77, "Si234 2p": 0.04, "N285 1s": 0.16, "N267 1s": 0.66, "Si205 2p": -0.2, "N239 1s": 0.21, "N286 1s": 0.22, "N276 1s": 0.3, "N284 1s": 0.13, "Si206 2p": 0.11, "N265 1s": -0.08, "N275 1s": 0.06, "N245 1s": 0.01, "Si197 2p": 0.81}}, {"charge": "−1", "net_spin_moment_mu_B": 0, "place": "3.7 Å into the amorphous Si₃N₄ from interface 1", "new_bonds_angstrom": {"Si205–N239": 1.75, "Si205–N271": 1.68, "Si213–Si218": 2.3, "Si213–N285": 1.74, "Si227–N283": 1.71, "Si234–N284": 2.14}, "broken_bonds_angstrom": {"Si205–N285": 3.56, "Si213–N239": 3.1, "Si213–N284": 2.88, "Si227–N271": 3.35, "Si234–N283": 3.03}, "atoms_with_a_hole": [{"atom": "Si213", "which": "0.8 Å from the defect's centre", "place": "3.9 Å into the amorphous Si₃N₄ from interface 1", "bonds_angstrom": {"N285": 1.745, "N267": 1.816, "Si218": 2.297, "Si234": 2.472}, "iao_charge": 0.58, "Si 2p shift, eV": {"HSE06": -2.23, "r²SCAN": -2.28, "PBEsol": -2.04}, "parts_of_PBEsol's_shift_eV": {"initial_state": -1.46, "final_state": -0.58}, "change_eV": {"HSE06": -1.96, "r²SCAN": -2.02, "PBEsol": -1.81}, "parts_of_PBEsol's_change_eV": {"initial_state": -1.23, "final_state": -0.58}, "size_check_eV": -0.04}, {"atom": "N245", "which": "3.6 Å from the defect's centre", "place": "5.3 Å into the amorphous Si₃N₄ from interface 2", "bonds_angstrom": {"Si233": 1.708, "Si206": 1.751, "Si224": 1.765}, "bond_angles_degrees": [102, 106, 141], "iao_charge": -1.12, "N 1s shift, eV": {"HSE06": -0.36, "r²SCAN": -0.3, "PBEsol": -0.35}, "parts_of_PBEsol's_shift_eV": {"initial_state": -1.2, "final_state": 0.85}, "change_eV": {"HSE06": -0.46, "r²SCAN": -0.44, "PBEsol": -0.42}, "parts_of_PBEsol's_change_eV": {"initial_state": -0.46, "final_state": 0.04}, "size_check_eV": -0.03}, {"atom": "N267", "which": "2.4 Å from the defect's centre", "place": "5.0 Å into the amorphous Si₃N₄ from interface 1", "bonds_angstrom": {"Si217": 1.789, "Si205": 1.791, "Si213": 1.816}, "bond_angles_degrees": [92, 123, 143], "iao_charge": -1.04, "N 1s shift, eV": {"HSE06": -0.2, "r²SCAN": -0.17, "PBEsol": -0.21}, "parts_of_PBEsol's_shift_eV": {"initial_state": -0.65, "final_state": 0.44}, "change_eV": {"HSE06": -0.33, "r²SCAN": -0.33, "PBEsol": -0.3}, "parts_of_PBEsol's_change_eV": {"initial_state": -0.04, "final_state": -0.26}, "size_check_eV": -0.04}], "near_atoms_angstrom": {"Si213": [0.03, 0.73, 0.23], "Si234": [0.94, -1.55, 0.48], "Si218": [-0.43, 0.57, -2.02], "N285": [-1.48, 1.61, 0.38], "N267": [1.25, 1.54, 1.3], "N286": [-0.71, -2.51, 0.21], "N284": [2.6, -0.45, -0.29], "Si205": [1.0, 0.34, 2.61], "N239": [1.22, -1.35, 2.19], "N276": [-1.45, -0.75, -2.51], "N153": [1.28, 0.73, -2.66], "H154": [1.53, 1.65, -2.25], "Si206": [-2.22, -2.19, 0.98], "Si200": [2.61, -0.41, -1.99], "Si229": [-1.88, 2.58, -1.05], "N240": [-1.29, 2.0, -2.5], "N275": [-3.23, -1.23, -0.16], "N245": [-2.23, -1.27, 2.47]}, "PBEsol's initial-state changes of the near atoms' lines, with no hole, eV": {"Si213 2p": -1.23, "Si234 2p": 0.09, "Si218 2p": -0.99, "N285 1s": -0.29, "N267 1s": -0.04, "N286 1s": -0.46, "N284 1s": -0.84, "Si205 2p": -0.84, "N239 1s": -0.55, "N276 1s": -0.11, "N153 1s": -0.48, "Si206 2p": -0.36, "Si200 2p": -0.72, "Si229 2p": -0.34, "N240 1s": -0.46, "N275 1s": -0.31}}], "agreement_of_the_functionals_on_the_changes": {"margin": 0.1, "all methods": {"on_each_atom's_sign": {"agree": 8, "disagree": 0, "too_close_to_tell": 1}, "on_each_pair's_order": {"agree": 34, "disagree": 0, "too_close_to_tell": 2}}, "r²SCAN against HSE06": {"on_each_atom's_sign": {"agree": 8, "disagree": 0, "too_close_to_tell": 1}, "on_each_pair's_order": {"agree": 34, "disagree": 0, "too_close_to_tell": 2}, "mean_difference": -0.03, "mean_absolute_difference_as_percent_of_the_mean_size": 3.4, "mean_absolute_difference_in_changes_between_atoms_as_percent_of_their_mean_size": 2.7}, "PBEsol against HSE06": {"on_each_atom's_sign": {"agree": 8, "disagree": 0, "too_close_to_tell": 1}, "on_each_pair's_order": {"agree": 35, "disagree": 0, "too_close_to_tell": 1}, "mean_difference": -0.0456, "mean_absolute_difference_as_percent_of_the_mean_size": 9.5, "mean_absolute_difference_in_changes_between_atoms_as_percent_of_their_mean_size": 9.2}}, "median minutes for one hole on 32 CPUs, with each functional starting from the last one's orbitals": {"PBEsol": 5.7, "r²SCAN": 6.0, "HSE06": 48.3}, "run_times": ["single points of the ground state in VASP, in PBEsol, then r²SCAN, then HSE06, 4 runs (291 to 292 atoms): 5,081 to 8,676 s each on 32 vCPUs (AMD EPYC, Intel Xeon).", "single points with a core hole in VASP, in PBEsol, then r²SCAN, then HSE06, 19 runs (291 to 292 atoms): 1,924 to 5,136 s each on 32 vCPUs (AMD EPYC, Intel Xeon)."]}